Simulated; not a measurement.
{"formula": "SrAuBi2", "space_group": "Cmcm", "property": "relaxed structure and formation energy", "method": {"name": "r²SCAN+rVV10", "program": "our DFT code"}, "notes": ["A learned potential took the relaxation's first steps, and DFT finished it. No distortion of lower symmetry was looked for, except any that an order of spins or orbitals brings, so the crystal may be unstable against one.", "The values with spin–orbit coupling rest on a further run, with no atom moved. All the others leave it out. In our tests on six compounds, our DFT code and VASP differed by 0.01 eV per atom on average in the coupling's effect on the formation energy.", "The hull is built from a list of measured and predicted phases of these elements, in the same method. Most of those were relaxed by a learned potential and then loosely by DFT, which in a few left the potential's cell as it was.", "In our tests the cohesive energies of 22 transition metals missed by 0.4 eV per atom on average, and a compound carries its elements' errors in proportion.", "Without spin–orbit coupling, which lowers free atoms of Tl, Pb, Bi and Po, the cohesive energy is too high.", "The states at the Fermi level are averaged over about 0.1 eV.", "A label such as Sr1 counts that element's sites, in the structure's order.", "The formation energy is relative to fcc Sr (ferromagnetic in r²SCAN+rVV10, unlike the real metal; the moments lower that metal by about 8 meV per Sr atom), fcc Au and rhombohedral Bi.", "Our list of phases has no other structure of this formula, so none was compared."], "values": {"formation_energy_eV_per_atom": -0.53, "energy_above_hull_meV_per_atom": 92, "cohesive_energy_eV_per_atom": 3.24, "band_gap_eV": 0.0, "states_at_fermi_level_per_eV_per_atom": 0.31, "unenhanced_sommerfeld_coefficient_mJ_per_K2_per_mol_of_atoms": 0.72, "density_g_per_cm3": 9.66, "volume_Å3_per_atom": 30.18, "magnetic_order": "none", "formation_energy_with_spin_orbit_eV_per_atom": -0.512, "band_gap_with_spin_orbit_eV": 0.0, "states_at_fermi_level_with_spin_orbit_per_eV_per_atom": 0.35, "dimensions_of_bonding": 3, "is_polar": false, "nearest_neighbours_Å": {"Au–Bi": 2.84, "Bi–Bi": 3.1, "Sr–Au": 3.37}, "neighbours": {"Sr1": "4 Au at 3.55 Å and 10 Bi (4 at 3.71, 2 at 3.85 and 4 at 4.21 Å)", "Sr2": "4 Au at 3.37 Å and 9 Bi at 3.48 to 3.75 Å", "Au": "5 Bi at 2.84 to 3.25 Å and 4 Sr (2 at 3.37 and 2 at 3.55 Å)", "Bi1": "5 Bi (1 at 3.10 and 4 at 3.36 Å), 2 Au at 3.25 Å and 5 Sr (1 at 3.75 and 4 at 4.21 Å)", "Bi2": "2 Au at 2.84 Å, 1 Bi at 3.10 Å and 6 Sr (2 at 3.48 and 4 at 3.71 Å)", "Bi3": "3 Au (2 at 2.93 and 1 at 3.09 Å), 5 Bi (2 at 3.36, 2 at 3.52 and 1 at 3.70 Å) and 4 Sr (1 at 3.64, 2 at 3.70 and 1 at 3.85 Å) [distorted cuboctahedron]"}, "lowest_mixture_of_other_formulas": [{"formula": "SrAuBi", "space_group": "P6_3/mmc", "share_of_atoms": 0.75, "formation_energy_eV_per_atom": -0.83}, {"formula": "Bi", "share_of_atoms": 0.25}], "energy_above_that_mixture_meV_per_atom": 92}, "structure": {"cell": {"a": 4.674, "b": 18.858, "c": 10.957}, "sites": [["Sr", "4a", 0, 0, 0], ["Sr", "4c", 0, 0.1851, 0.25], ["Au", "8f", 0, 0.3606, 0.5435], ["Bi", "4c", 0, 0.384, 0.25], ["Bi", "4c", 0, 0.5483, 0.25], ["Bi", "8f", 0, 0.1984, 0.5813]], "relaxed_in": "r²SCAN+rVV10", "before_relaxation": {"source": "a calculated one from the Alexandria database", "space_group": "Cmcm", "cell": {"a": 4.709, "b": 19.279, "c": 11.04}, "sites": [["Sr", "4a", 0, 0, 0], ["Sr", "4c", 0, 0.1813, 0.25], ["Au", "8f", 0, 0.3647, 0.5405], ["Bi", "4c", 0, 0.382, 0.25], ["Bi", "4c", 0, 0.5454, 0.25], ["Bi", "8f", 0, 0.2018, 0.5825]]}}, "notes_on_the_results": {"notes": ["No moments survive from a start with parallel spins."], "on_the_method": {"known_error": "On compounds with a large volume per atom in our tests, it missed measured formation enthalpies by 0.06 eV per atom and volumes by 1.7% on average. Its competing phases and elements may have used any of our builds. Put on one zero, their energies agreed within 0.13 meV per atom in nine of ten, but about one magnetic run in fifty ended in another state."}}, "run_times": {"relaxation_and_ground_state": ["The learned potential PET-MAD, first guess at the structure, which DFT may not use (16 atoms): 15 s on 4 vCPUs (AMD EPYC).", "Our DFT code, r²SCAN+rVV10 single point (16 atoms, 24 k-points, spin-polarised): 52 s on 4 vCPUs (Intel Xeon).", "Our DFT code, r²SCAN+rVV10 single point, 3 runs (16 atoms): from 11 s (80 k-points, light settings) to 31 s (270 k-points) on 16 vCPUs (Intel Xeon), summing to 55 s.", "Our DFT code, r²SCAN+rVV10 relaxation (16 atoms, 80 k-points, 6 steps): 31 s on 16 vCPUs (Intel Xeon).", "Our DFT code, r²SCAN+rVV10 single point with band energies (16 atoms, 120 k-points, bands at 118 k-points): 67 s on 16 vCPUs (Intel Xeon).", "Our DFT code, r²SCAN+rVV10 single point with density of states (16 atoms, 48 k-points, 384-point k-mesh for the density of states): 35 s on 16 vCPUs (Intel Xeon).", "Our DFT code, r²SCAN+rVV10+SOC single point with density of states (16 atoms, 48 k-points, 384-point k-mesh for the density of states): 2.7 min on 16 vCPUs (Intel Xeon).", "Together these used 98 vCPU-minutes."]}}